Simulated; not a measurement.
{"formula": "Zn2Ge3O8", "space_group": "C2/m", "property": "refractive index and optical absorption", "method": {"name": "r²SCAN by independent particles, moved to HSE06's gap, without excitons, local fields, phonons or spin–orbit coupling", "program": "dft", "known_error": "In our tests on 54 crystals with direct gaps over 1.2 eV, it missed the refractive index measured below the gap by 3% on average, while Abbe numbers were about a quarter too high, and absorption near the edge was often only half the measured."}, "notes": ["The remaining notes are on the crystal's structure and ground state.", "The gap in r²SCAN is typically 20 to 30% too narrow, by our tests."], "caution": "The crystal's structure or ground state is in some doubt; see the notes after the results.", "values": {"refractive_index_at_long_wavelengths": 1.87, "electronic_permittivity": 3.48, "refractive_index_at_589_nm": 1.89, "refractive_index_at_589_nm_by_polarisation": {"nearly perpendicular to the bc plane": 1.86, "at 8° from c": 1.9, "along b": 1.91}, "birefringence_at_long_wavelengths": 0.043, "birefringence_at_589_nm": 0.044, "abbe_number": 51, "onset_of_direct_absorption_at_1_per_μm_eV": 4.93, "onset_above_band_gap_eV": 0.74, "onset_of_direct_absorption_at_10_per_μm_eV": 5.71, "direct_absorption_at_589_nm_per_μm": 0, "efficiency_of_an_ideal_solar_cell_0.5_μm_thick_by_direct_absorption_percent": 0.0}, "structure": {"cell": {"a": 9.794, "b": 5.693, "c": 4.926, "beta": 101.47}, "sites": [["Zn", "4i", 0.2929, 0, 0.9027], ["Ge", "2a", 0, 0, 0], ["Ge", "4h", 0, 0.2578, 0.5], ["O", "4i", 0.0993, 0, 0.3664], ["O", "4i", 0.3944, 0, 0.6006], ["O", "8j", 0.1137, 0.2261, 0.8645]], "relaxed_in": "r²SCAN", "starting_structure": "a calculated one from the Alexandria database"}, "ground_state": {"method": "r²SCAN", "program": "dft", "energy_above_hull_meV_per_atom": 34, "magnetic_order": "none"}, "notes_on_the_results": {"notes": ["Every transition is moved up by 1.31 eV, which makes the least direct gap 4.25 eV, as in HSE06. The band gap in HSE06 is 4.19 eV, and without phonons nothing is absorbed between the two.", "The transition across r²SCAN's least direct gap, at Γ, is forbidden or nearly so: its Kane energy 2|p|²/m is under 0.01 eV. The first transition at that point whose mean Kane energy is 1 eV or more lies 0.66 eV higher.", "Direct absorption that is under 1 per μm, but can still matter in a thick piece, begins at the least direct gap of 4.25 eV.", "Some polarisation reaches 1 per μm at 4.88 eV, and at 5.16 eV all of them do, a spread of 0.27 eV. The first polarisation lies at 39° from a and the last along b, 90° apart.", "The onsets share the error of HSE06's gap. In our tests on crystals other than halides to which it gave 4 to 6 eV, HSE06 missed 14 measured band gaps by 0.4 eV on average, nearly always too narrow, and 28 edges of absorption by as much, either way.", "The remaining notes are on the crystal's structure and ground state.", "Another structure of this formula, one from the Materials Project in space group P4_332, lies 28 meV per atom below the crystal."]}, "run_times": {"this_property": ["HSE06 single point (13 atoms, 64 k-points): 8 s on 16 vCPUs (AMD EPYC).", "r²SCAN single point with independent-particle optics, 2 runs (13 atoms, 135 k-points): 14 s (1 k-point for the optics, 20 empty bands) and 4.8 min (33 empty bands) on 4 vCPUs (AMD EPYC).", "Together these used 22 vCPU-minutes."]}}